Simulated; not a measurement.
{"film": "amorphous InGaZnO₄ of low density (5.53 g/cm³)", "defect": "a proton", "series": "Protons in whole cells of amorphous In–Ga–Zn oxides, from film to film", "method": "Plane-wave PAW DFT in our DFT code, at the one k-point (¼, ¼, ¼) and at the film's own fixed lattice. r²SCAN found the structures, with the middle of a smooth cutoff at 330 eV in the searches and then at 540 eV. HSE06, DD-PBE0 and HISS are single points at those structures, at 510 eV. DD-PBE0 has 1/ε∞ = 0.292 of exact exchange, by the film's calculated ε∞, and HISS is a double range-separated hybrid. An even number of electrons was relaxed without spin, and then tested for a lower magnetic state in r²SCAN, but not in the hybrids. \"HSE06, relaxed\" has each structure converged again in HSE06. The search alone was at the k-point (½, ½, ½). A site is named by the metals about its O in the perfect film. The proton was relaxed from three starts on every O, and from more on the lower ones, with no anneal of the film. The hydride was relaxed in holes throughout the cell, and again about the lowest. A minimum or a hop wasn't kept if its atoms that move over 0.5 Å are 20 or more, and form a chain across the cell, and so join their own images. A glass can relax for good when it's disturbed. So at low or limiting minima the defect was undone and the film relaxed, and any gain of over 0.05 eV was added back there, and at each minimum that is nearer to that film than to the first. That test can miss a gain, so a low site may still owe some of its depth to one. It can also find a gain that a form hadn't taken, which puts that form too high. At −1, H was also searched throughout the cell as a hydroxyl beside two electrons that metals trap, mostly by drawing two metals together as the O between them made way. That search was at (¼, ¼, ¼), and passed over any form whose undoing left the glass itself lower. Each such form has its own correction for images. It had no hops, so how fast it arises is unknown. Hops between those minima were then tried in rounds, the likeliest to carry the flow first, by nudged elastic bands or from guessed saddles, and each saddle was converged and relaxed down both sides. It gets the lesser of their gains, and lies no lower than either. A converged elastic band also joins its own ends, at its top, and a low one that failed to was run longer, with twice the images. A band can step over a narrow saddle or a gain, or pass through a minimum or a hop that spans the cell, and so may join its ends too low. The search paired only minima whose O lie within 3.5 Å in the perfect film, and tried at most two hops between two O. But the film can shift two O together, so a last stage also allowed pairs whose O lie further apart, and any hop that was guessed to be low. It tried those that were likely to lower the way across, in up to six rounds. The long-range barrier is the top of the lowest way that was found from a site to its own periodic image, over the cell's lowest site, without the zero-point energy. The diffusivity D is that of one defect in equilibrium on the whole periodic network, as the mean of three axes. The search aims at the lowest way in any direction, so D is often that of one channel, which repeats from cell to cell. Rates are from harmonic transition-state theory with quantum modes and no thermal expansion, times Skodje and Truhlar's tunnelling factor for a parabolic barrier. A prefactor is one saddle's rate divided by exp(−barrier/kT), so it includes the zero-point energy, which the barrier leaves out. Every method's rate has r²SCAN's prefactor, in which any other mode within 15 cm⁻¹ of zero counts as 15. The modes are the whole cell's, at the search's settings. A site's share of the time includes its vibrations' free energy, and a rate from the lowest site counts only for that site's share. Only the sites and saddles that matter most were converged at 540 eV, and have their own hybrids and modes. The rest keep the search's energies, moved as those moved on average, though a hybrid can reorder them by a few tenths of an eV. A linear fit of ours, of the hybrids' energies to interatomic distances, then picked any further minima of charge +1 that a hybrid might put under the lowest, and up to three of those were converged too. One was passed over if it lay in another relaxed film, or if its own or a neighbour's undoing showed a gain in r²SCAN, or by that fit one of over half its depth in a hybrid. No value is the fit's. It also picked saddles to converge, where their assumed heights made a hybrid's way across seem too low or too high. A step's free energy is never taken as lower than that of either end. Where unconverged minima more than halved D in that way, the weightiest were converged too. A missed hop would make D too low, and a missed deeper site too high. A real film also has rarer and deeper sites than one cell, and other defects that trap, so fewer defects should move more slowly there. A formation energy has the Fermi level at the same method's conduction edge, with the atoms at rest, counts O from ½O₂ and H from ½H₂, and has Kumagai and Oba's correction for a charge's images, as the mean over the cell's converged structures at that charge. The level is the Fermi level at which the lowest forms that were found at the two charges tie, wherever they lie in the cell. It's counted from that edge, so one in the gap is negative. D at the edge is for the Fermi level at the conduction edge, if the proton freely becomes the cell's lowest hydride or, where that was searched, its lowest hydroxyl beside two trapped electrons, which are assumed not to move. It counts H's own three modes in each. A hydride can in fact hop, which may raise it by several decades where the (+1/−1) level is in the gap, while a lower form at −1 would lower it. In, Ga and Zn count as bonded to O within 2.65, 2.35 and 2.5 Å, and to H within 2.45, 2.2 and 2.25. A bond to O is broken or made if it passes that by 0.15 Å on both sides.", "film's_making": "The film is modelled by 8 cubic, periodic and stoichiometric cells of 168 atoms, with no surface and no hydrogen of their own. A learned potential cooled each from a melt, at 10 K/ps from 1,900 to 700 K, in a swollen box that it then released, which left it less dense, with wider voids. r²SCAN relaxed the cells to zero pressure, though a cube keeps a shear stress of about 1 GPa, and aged them: it put a vacancy (neutral, and +2) or a proton at each O, or a hydride beside each metal atom, relaxed, undid that and relaxed again, and kept any form that was over 0.04 eV lower with no O–O or metal–metal bond. A wider search can still find lower ones. A sputtered or ALD film isn't made so, and its structure may differ.", "known_errors": "In six cells of different compositions, r²SCAN's search went on with more starts at every O and about 70% more hops, but within its limits on which minima it pairs. That moved the barrier by at most 0.04 eV (3%), and D at 300 °C by at most 0.4 of a decade. An anneal by a learned potential, of 32 ps at up to 900 K, then led to a deeper site in two, by 0.12 and 0.18 eV (9 and 15% of the barrier, and about a decade in D), or in all six, by up to 0.5, if changes that span the cell count. In 14 cells the lowest site and the two weightiest saddles were converged again in a cell eight times as large, in r²SCAN at the lower cutoff and with no new search. The heights of 27 saddles moved by 0.12 eV (root mean square; 9% of the mean barrier), and by up to 0.3, while 1 didn't converge. None of those cells was of lowered density. Some of a site's depth in a hybrid may be a gain of the film's that r²SCAN lacks. The remaining tests were of single hops in such films. At the full cutoff and with opposite finite differences, 12 hops' r²SCAN prefactors moved by 0.08 of a decade (root mean square; 20%), but the harmonic approximation itself wasn't tested. At the same structures, 31 r²SCAN barriers differed in VASP by 0.05 eV (root mean square; 6%). Against the RPA at the same structures, 36 barriers of defects with H were on average 12% lower in r²SCAN, and 7 to 8% in HSE06 and DD-PBE0, while HISS's scattered by 12%. For 24 of bare vacancies, the root mean square difference was 5% in HSE06 and DD-PBE0, 10% in r²SCAN and 14% in HISS.", "lab_check": "For H⁺ in crystalline In₂O₃, HSE06's diffusivity at 450 °C was 6 times the measured one, within our bar of 30 times, but its activation energy was 44% (0.21 eV) too high, which misses our bar of 25%. In amorphous InGaZnO₄, HSE06's diffusivity (a geometric mean of eight cells) was off from four measured ones by a factor of 12 (from the logarithms' root mean square), within the bar of 30, being about 12 times too low at 100 °C and 19 times too high at 400. Its activation energy was 54% (0.44 eV) over the slope through those four, which misses the bar of 25%, and the other methods' were 46 to 68% over. The search was widened after the first comparison, in which HSE06 had a factor of 14 and 61%. The four are from one study, by way of a later paper's figure, of films rich in H whose ratio we took to be 1:1:1, and don't lie on one line: deuterium's slope up to 200 °C is 0.89 eV, and H's from 300 °C is 1.29. In crystalline ZnO, where we set no bar as measured slopes disagree, HSE06's diffusivity at 300 °C was about 85 times two measured ones, which traps may lower. Models of films' anneals and transistors' drift that were built on like calculations have missed their tests against measurements.", "cell": {"name": "cell 4", "atoms": "In24 Ga24 Zn24 O96", "side_Å": 13.16, "film's_density_g/cm³": 5.53, "defects_per_cm³": "4e+20"}, "search": "432 relaxations and 371 tried hops (11 of them in the last stage) gave 324 minima and 295 saddles that were kept. Of those, 8 sites and 17 tops were converged at 540 eV and kept, which in r²SCAN at 300 °C have 95% of the defect's time and 93% of the resistance. The main ones are given.", "lowest_sites": [{"site": "O 113 (InGa)", "hydrogen": [{"nearest_O_Å": 1.034, "next_O_Å": 1.52, "between_those_O_Å": 2.55, "nearest_O's_metals": "Ga at 1.88 Å (4 O), In at 2.10 Å (5 O)", "Bader_charge_e": 0.63}], "film's_change": {"furthest_move": "In by 1.69 Å", "move_over_0.5_Å": "3 In, 9 O, 2 Ga and 2 Zn", "bonds_broken": "4 In–O, 1 Ga–O and 4 Zn–O", "bonds_made": "4 In–O, 1 Ga–O and 3 Zn–O"}, "over_the_lowest_eV": {"r²SCAN": 0.0, "HSE06": 0.03, "DD-PBE0": 0.08, "HISS": 0.2, "HSE06, relaxed": 0.04}, "share_of_the_defect's_time_in_r²SCAN": {"100 °C": "91%", "400 °C": "46%"}, "notes": ["Here or in a minimum beside it the film itself has relaxed for good, for which 0.34 eV, from the search, was added to every method's energy."]}, {"site": "O 113 (InGa)", "hydrogen": [{"nearest_O_Å": 0.986, "next_O_Å": 1.89, "between_those_O_Å": 2.82, "nearest_O's_metals": "Ga at 1.88 Å (4 O), In at 2.10 Å (5 O)", "Bader_charge_e": 0.63}], "film's_change": {"furthest_move": "O by 0.35 Å"}, "over_the_lowest_eV": {"r²SCAN": 0.08, "HSE06": 0.0, "DD-PBE0": 0.0, "HISS": 0.03, "HSE06, relaxed": 0.0}, "share_of_the_defect's_time_in_r²SCAN": {"100 °C": "1%", "400 °C": "4%"}}, {"site": "O 148 (InGaZn2)", "hydrogen": [{"nearest_O_Å": 0.979, "next_O_Å": 1.77, "between_those_O_Å": 2.71, "nearest_O's_metals": "Zn at 1.96 Å (4 O), In at 2.05 Å (5 O)", "Bader_charge_e": 0.62}], "film's_change": {"furthest_move": "Zn by 1.28 Å", "move_over_0.5_Å": "2 Zn, 9 O, 1 In and 1 Ga", "bonds_broken": "1 In–O, 1 Ga–O and 5 Zn–O", "bonds_made": "1 Zn–O"}, "over_the_lowest_eV": {"r²SCAN": 0.22, "HSE06": 0.04, "DD-PBE0": 0.03, "HISS": 0.0, "HSE06, relaxed": 0.03}, "share_of_the_defect's_time_in_r²SCAN": {"100 °C": "0%", "400 °C": "1%"}, "notes": ["The fit picked this site."]}], "lowest_way_across_in_r²SCAN": {"steps": 14, "sites": "O 114 (InGa2Zn), O 148 (InGaZn2), O 132 (InGaZn2), O 155 (InGaZn), O 110 (In2Ga), O 105 (Ga2Zn), O 114 (InGa2Zn)"}, "limiting_steps": [{"step": "the film rearranges about the defect", "top": "a saddle", "sites": ["InGaZn"], "H_moves_Å": 0.43, "film's_change": {"furthest_move": "O by 1.50 Å", "move_over_0.5_Å": "3 O and 2 Ga", "bonds_broken": "1 In–O, 1 Ga–O and 1 Zn–O", "bonds_made": "1 In–O and 1 Ga–O"}, "hydrogen": [{"nearest_O_Å": 0.971, "next_O_Å": 2.53, "between_those_O_Å": 2.81, "nearest_O's_metals": "Ga at 1.99 Å (4 O), Zn at 2.17 Å (4 O), In at 2.21 Å (5 O)", "Bader_charge_e": 0.58}], "atoms_within_3.5_Å_of_the_moving_H_xyz": "H 0.00 0.00 0.00; O -0.17 -0.21 0.93; Ga -2.15 -0.15 1.06; O -0.09 -2.37 -0.86; Zn 1.08 1.22 1.97; In 0.78 -2.20 1.18; O 0.80 2.50 0.57; O -1.23 0.27 -2.43; Zn 0.73 0.56 -2.83; O 2.16 -0.46 -2.06; O -2.32 1.66 1.10; O -2.74 -1.35 -0.16; Ga 1.54 -2.18 -1.72; Ga -2.22 -1.23 -1.95; In -1.02 3.18 0.02", "imaginary_wavenumber_cm⁻¹": 108, "over_the_lowest_site_eV": {"r²SCAN": 1.3, "HSE06": 1.37, "DD-PBE0": 1.43, "HISS": 1.64, "HSE06, relaxed": 1.37}, "prefactor_from_r²SCAN's_lowest_site_THz": {"100 °C": 16.0, "200 °C": 21.0, "300 °C": 25.0, "400 °C": 29.0}, "share_of_the_network's_resistance_in_r²SCAN": {"100 °C": "84%", "400 °C": "40%"}, "sets_the_barrier_in": ["HSE06", "DD-PBE0", "HISS", "HSE06, relaxed"]}, {"step": "the proton moves to another O", "top": "a saddle", "sites": ["Ga2Zn", "InGaZn2"], "H_moves_Å": 1.9, "film's_change": {"furthest_move": "Zn by 0.63 Å", "move_over_0.5_Å": "1 Zn and 1 O", "bonds_broken": "1 Zn–O", "bonds_made": "1 Zn–O"}, "hydrogen": [{"nearest_O_Å": 1.205, "next_O_Å": 1.26, "between_those_O_Å": 2.35, "nearest_O's_metals": "Zn at 1.99 Å (4 O), Ga at 2.08 Å (5 O), In at 2.15 Å (5 O)", "Bader_charge_e": 0.61}], "atoms_within_3.5_Å_of_the_moving_H_xyz": "H 0.00 0.00 0.00; O -0.24 -0.31 -1.14; O 0.75 -0.26 0.99; Ga 1.72 -0.74 -0.60; In -2.34 -0.46 -0.70; O -2.25 1.59 -0.42; O 2.37 0.80 -1.39; Ga 1.52 0.65 2.38; O -2.42 -1.42 1.17; Zn -0.24 -0.05 -3.12; O 1.53 -2.33 -1.65; O 1.05 3.32 -0.11", "imaginary_wavenumber_cm⁻¹": 1136, "over_the_lowest_site_eV": {"r²SCAN": 1.28, "HSE06": 1.23, "DD-PBE0": 1.26, "HISS": 1.37, "HSE06, relaxed": 1.23}, "prefactor_from_r²SCAN's_lowest_site_THz": {"100 °C": 76.0, "200 °C": 39.0, "300 °C": 28.0, "400 °C": 22.0}, "share_of_the_network's_resistance_in_r²SCAN": {"100 °C": "9%", "400 °C": "26%"}}, {"step": "the proton moves to another O", "top": "a saddle", "sites": ["InGaZn", "In3Zn"], "H_moves_Å": 1.74, "film's_change": {"furthest_move": "O by 1.02 Å", "move_over_0.5_Å": "3 O and 1 In", "bonds_broken": "3 In–O", "bonds_made": "2 In–O and 1 Zn–O"}, "hydrogen": [{"nearest_O_Å": 1.171, "next_O_Å": 1.33, "between_those_O_Å": 2.44, "nearest_O's_metals": "Ga at 1.84 Å (4 O), In at 2.16 Å (5 O), Zn at 2.36 Å (5 O)", "Bader_charge_e": 0.61}], "atoms_within_3.5_Å_of_the_moving_H_xyz": "H 0.00 0.00 0.00; O -0.08 -0.92 0.72; O 0.35 1.23 -0.36; In 0.27 0.60 2.22; Zn 2.26 0.74 -0.31; O 2.21 -1.09 -1.04; Ga -1.40 -2.20 0.75; O 2.24 0.23 1.61; Zn 2.14 -1.73 0.77; In -0.04 1.66 -2.37; O -1.58 0.36 -2.74; O -1.95 0.94 2.36; O -3.01 -1.25 0.66; Ga 1.59 -1.35 -2.67", "imaginary_wavenumber_cm⁻¹": 946, "over_the_lowest_site_eV": {"r²SCAN": 1.28, "HSE06": 1.3, "DD-PBE0": 1.37, "HISS": 1.49, "HSE06, relaxed": 1.31}, "prefactor_from_r²SCAN's_lowest_site_THz": {"100 °C": 170.0, "200 °C": 91.0, "300 °C": 63.0, "400 °C": 50.0}, "share_of_the_network's_resistance_in_r²SCAN": {"100 °C": "4%", "400 °C": "8%"}}, {"step": "the proton moves to another O", "top": "a saddle", "sites": ["InGa2Zn", "InGaZn"], "H_moves_Å": 2.3, "film's_change": {"furthest_move": "O by 0.50 Å"}, "hydrogen": [{"nearest_O_Å": 1.221, "next_O_Å": 1.24, "between_those_O_Å": 2.4, "nearest_O's_metals": "Ga at 1.87 Å (4 O), Zn at 2.10 Å (4 O), In at 2.36 Å (5 O)", "Bader_charge_e": 0.61}], "atoms_within_3.5_Å_of_the_moving_H_xyz": "H 0.00 0.00 0.00; O 0.09 -1.07 -0.58; O 0.07 0.78 0.96; In 1.13 -1.04 1.53; Ga -1.80 1.03 1.20; O -2.55 -0.12 -0.02; Ga 1.70 -1.18 -1.53; Ga -2.03 -0.02 -1.82; O -1.05 1.45 -2.41; O 2.58 -1.62 0.05; Zn -0.91 -2.81 -1.19; O 2.30 0.48 -2.15; Zn 1.33 2.21 1.93; Zn 0.91 1.72 -2.70; O 0.07 -2.51 2.40; O -1.57 -1.66 -2.63", "imaginary_wavenumber_cm⁻¹": 1021, "over_the_lowest_site_eV": {"r²SCAN": 1.36, "HSE06": 1.29, "DD-PBE0": 1.31, "HISS": 1.42, "HSE06, relaxed": 1.28}, "prefactor_from_r²SCAN's_lowest_site_THz": {"100 °C": 2000.0, "200 °C": 1100.0, "300 °C": 780.0, "400 °C": 640.0}, "share_of_the_network's_resistance_in_r²SCAN": {"100 °C": "0%", "400 °C": "0%"}, "sets_the_barrier_in": ["r²SCAN"]}], "long-range_barrier_eV": {"r²SCAN": 1.36, "HSE06": 1.37, "DD-PBE0": 1.43, "HISS": 1.65, "HSE06, relaxed": 1.37}, "its_range_across_methods": {"eV": 0.28, "percent_of_their_mean": 20}, "that_barrier_plus_the_lowest_site's_formation_energy_eV": {"r²SCAN": 0.1, "HSE06": 0.35, "DD-PBE0": 0.84, "HISS": 0.86, "HSE06, relaxed": 0.39}, "level_(+1/−1)_between_the_lowest_forms,_with_H⁻_alone_at_−1,_from_the_conduction_edge_eV": {"r²SCAN": 0.91, "HSE06": 0.73, "DD-PBE0": 0.28, "HISS": 0.43, "HSE06, relaxed": 0.7}, "that_level_with_the_lower_of_H⁻_and_a_hydroxyl_beside_two_trapped_electrons_eV": {"r²SCAN": 0.42, "HSE06": 0.21, "DD-PBE0": -0.2, "HISS": 0.09, "HSE06, relaxed": 0.16}, "methods_agree_on_that_one's_sign": false, "diffusivity": {"100 °C": {"log10_of_D_in_cm²/s": {"r²SCAN": -18.6, "HSE06": -19.3, "DD-PBE0": -19.7, "HISS": -22.0}, "range_in_decades": 3.4, "log10_of_D_at_the_edge": {"r²SCAN": -18.6, "HSE06": -19.3, "HISS": -22.0}, "proton's_over_deuteron's_in_r²SCAN": 1.2}, "200 °C": {"log10_of_D_in_cm²/s": {"r²SCAN": -15.0, "HSE06": -15.4, "DD-PBE0": -15.8, "HISS": -17.4, "HSE06, relaxed": -15.4}, "range_in_decades": 2.4, "log10_of_D_at_the_edge": {"r²SCAN": -15.0, "HSE06": -15.4, "HISS": -17.4, "HSE06, relaxed": -15.4}, "proton's_over_deuteron's_in_r²SCAN": 1.4}, "300 °C": {"log10_of_D_in_cm²/s": {"r²SCAN": -12.7, "HSE06": -13.0, "DD-PBE0": -13.2, "HSE06, relaxed": -13.0}, "range_in_decades": 1.7, "log10_of_D_at_the_edge": {"r²SCAN": -12.7, "HSE06": -13.0, "HSE06, relaxed": -13.0}, "proton's_over_deuteron's_in_r²SCAN": 1.4}, "400 °C": {"log10_of_D_in_cm²/s": {"r²SCAN": -11.1, "HSE06": -11.3, "DD-PBE0": -11.4, "HISS": -12.3, "HSE06, relaxed": -11.3}, "range_in_decades": 1.2, "log10_of_D_at_the_edge": {"r²SCAN": -11.1, "HSE06": -11.3, "DD-PBE0": -13.6, "HISS": -12.3, "HSE06, relaxed": -11.3}, "proton's_over_deuteron's_in_r²SCAN": 1.4}}, "Arrhenius_fit_of_D": {"activation_energy_eV": {"r²SCAN": 1.26, "HSE06": 1.33, "DD-PBE0": 1.38, "HISS": 1.61, "HSE06, relaxed": 1.32}, "log10_of_D0_in_cm²/s": {"r²SCAN": -1.6, "HSE06": -1.3, "DD-PBE0": -1.0, "HISS": -0.3, "HSE06, relaxed": -1.3}}, "notes": ["In the search, the defect was undone at 49 minima of charge +1, and gains of up to 0.34 eV were added back at 24 of all 324. Without that, r²SCAN's barrier in the search would be 1.71 eV and not 1.36.", "Of the minima that the fit picked, 1 was converged and kept."], "run_times": ["rough r²SCAN relaxations of a search, in our DFT code, 5 runs (168 atoms): 43 to 84 s each on 8 vCPUs (AMD EPYC).", "rough r²SCAN searches for saddles, from guesses or nudged elastic bands, with their descents, in our DFT code, 117 runs (169 atoms): 35 to 192 s each on one H200.", "rough r²SCAN searches for saddles, from guesses or nudged elastic bands, with their descents, in our DFT code, 3 runs (169 atoms): 49 to 118 s each on one H100.", "rough r²SCAN relaxations of a search, in our DFT code, 46 runs (168 atoms): 8 to 25 s each on one H200.", "rough r²SCAN relaxations of a search, in our DFT code, 4 runs (168 atoms): 10 to 14 s each on one H100.", "rough r²SCAN nudged elastic bands with twice the images, and their saddles and descents, in our DFT code (169 atoms): 65 s on one H200.", "rough r²SCAN searches for saddles, from guesses or nudged elastic bands, with their descents, in our DFT code, 11 runs (169 atoms): 59 to 457 s each on 8 vCPUs (AMD EPYC, Intel Xeon).", "r²SCAN relaxation and single point, in our DFT code, 7 runs (169 atoms): 13 to 18 s each on one H200.", "single points in HSE06, DD-PBE0, HISS, with the search for lower states, in our DFT code, 19 runs (169 atoms): 38 to 63 s each on one H200.", "HSE06 relaxation and single point, in our DFT code, 7 runs (169 atoms): 23 to 39 s each on one H200.", "the whole cell's rough r²SCAN force constants, by finite differences, in our DFT code, 19 runs (169 atoms): 122 to 154 s each on one H200.", "r²SCAN saddle search and single point, in our DFT code, 12 runs (169 atoms): 13 to 25 s each on one H200.", "HSE06 saddle search and single point, in our DFT code, 12 runs (169 atoms): 28 to 41 s each on one H200.", "the molecule H₂ in each method, in our DFT code (2 atoms): 53 s on one H200.", "r²SCAN saddle search and single point, in our DFT code, 5 runs (169 atoms): 271 to 460 s each on 8 vCPUs (Intel Xeon).", "single points in HSE06, DD-PBE0, HISS, with the search for lower states, in our DFT code, 6 runs (169 atoms): 39 to 60 s each on one H100.", "HSE06 saddle search and single point, in our DFT code, 5 runs (169 atoms): 29 to 38 s each on one H100.", "the whole cell's rough r²SCAN force constants, by finite differences, in our DFT code, 6 runs (169 atoms): 136 to 205 s each on one H100.", "r²SCAN relaxation and single point, in our DFT code (169 atoms): 565 s on 8 vCPUs (Intel Xeon).", "HSE06 relaxation and single point, in our DFT code (169 atoms): 33 s on one H100."]}